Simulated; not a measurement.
{"material": "amorphous SiO₂/largely crystalline HfO₂ with an oxide layer of 50% P and 50% Yb, at 3.6×10¹⁴ cations/cm²", "family": "thinner and thicker dipole layers between amorphous silica and largely crystalline hafnia", "design": {"dopant": "P", "codopant": "Yb", "share": 50, "cations": 4}, "added_cations_1e14_per_cm2": {"P": 1.81, "Yb": 1.81}, "method": "Learned potentials made this structure. NEP89 quenched the two films, and PET-MAD relaxed them, and then, with every mass set to 25 u, melted the middle of the stack at 5000 K, held it at 3200 K for 4.5 ps, cooled it to 1400 K in 9 ps and then to 100 K, and relaxed it. r²SCAN in VASP at 420 eV (PAW, Γ point, dipole correction) then relaxed it for up to 12 steps, towards 0.12 eV/Å. Atoms tagged 0 stayed where the potentials put them, and those tagged 2 moved as one body. A threshold shift is the vacuum step of a blank, which is the same stack with a layer of HfO₂, less this stack's. The learned potential is poor for open 4f shells, so it melted Lu in place of Yb, and only the DFT relaxation tells the two apart. There Yb is trivalent, with its 4f electrons held in the core, so their levels are left out of the gap. In trials with P alone, at eight cations a cell, no chain of bonds joined the silica to the hafnia in 3 of 16 cells. The shift of such a cell is that of two separate faces with the oxide between them, and not of a bonded gate stack. Our DFT code has no PAW file of Eu, Gd or Yb with 4f in the core, so VASP calculated these cells. The undoped ones are our DFT code's. The blank's layer has as many cations as this one. What HSE06 adds to the blank is taken from a blank with eight. No cell was tested for whether bonds still join the silica to the hafnia.", "check_against_measurements": "At this dose the method failed its check. With La, Al and Y, mean shifts from the blank were 0.165 V off, where predicting no shift gives 0.166, though the three came out in the measured order. From the stack with no layer, which wasn't the check's zero, they were 0.05 V off. The measured values were interpolated or scaled from other doses, and the other elements and quantities are unchecked at this one. No measured shift was compared for P. No measured shift was compared for Yb.", "limits": "There is no silicon channel, gate metal or fixed charge, and the layer was put at the interface by hand. The potentials have no explicit long-range electrostatics. PET-MAD's energies favour large dipoles more than r²SCAN's do, so it probably exaggerates differences between layers. The slab's free faces can set its gap. The melt's height is fixed by an assumed volume for each oxide, which the added thickness mostly repeats.", "note": "This is one small glass. Its step scatters from glass to glass by 0.6 to 1.2 V, depending on the layer, so only the mean of many is a prediction. A state's shares are of its weight inside VASP's PAW spheres, and another division would give other shares.", "zero_of_the_shifts": "The blank only adds HfO₂ to HfO₂, which should shift nothing, yet its vacuum step lies 0.21 ± 0.05 V from that of the stack with no layer, for an unknown cause. So the zero of these shifts is unsure by about that much, and those from the blank were mostly more negative than the measured ones. This layer's mean shift is negative from the blank and positive from the stack with no layer, so the calculation doesn't show which way it moves a threshold.", "threshold_shift_of_all_cells_V": {"mean": -0.205, "standard_error": 0.078, "cells": 126, "mean_from_the_stack_with_no_layer": 0.014}, "r2SCAN": {"vacuum_step_hafnia_less_silica_eV": -0.67, "slab_gap_eV": 3.129, "highest_filled_state_shares": {"Si": 0.01, "O": 0.95, "Hf": 0.02, "P": 0.0, "Yb": 0.02}, "lowest_empty_state_shares": {"Si": 0.44, "O": 0.56, "Hf": 0.0, "P": 0.0, "Yb": 0.0}, "threshold_shift_V": -0.732, "largest_force_left_eV_per_angstrom": 0.111, "dopants": {"P": {"effective_coordination_number": 3.92, "oxygen_bond_angstrom": 1.539, "share_of_its_oxygens_on_Si": 0.12, "share_of_its_oxygens_on_Hf": 0.62}, "Yb": {"effective_coordination_number": 6.12, "oxygen_bond_angstrom": 2.249, "share_of_its_oxygens_on_Si": 0.23, "share_of_its_oxygens_on_Hf": 0.85}}, "Si_O_Si_bridges": 43, "oxygens_on_one_Si": 10, "O_O_bonds": 0}, "structure_from_the_learned_potentials": {"cell_angstrom": [10.5, 10.5, 28.0], "elements": "Si O O Si Si Si Si O O Si Si O Si O O O O O O Si O O Si O O O O Si O Si O Si O O O O O O Si O O O Si O Si O Si Si O Si O Si Si O O Si O O O O O O O Si O Si O O O O O O O O O Hf Hf Hf O O O Hf O Hf O Hf O Hf Hf Hf O O O Hf O O Hf Hf O O Hf Hf O O O Hf O O Hf O O Hf O O O O O Hf Hf O O Hf O O Hf O O Hf Hf O O O O O O O O O O O Hf O O O O O O O P O Yb O P O O Yb", "tags": "000110000011010101110110011001011111011101001111100011011110010010101010121212222212222122112112112121211122111211212122112212222111211211211122111111111111", "positions_angstrom": [[0.76, 0.581, 5.941], [4.452, 4.374, 8.107], [8.65, 3.185, 6.83], [3.448, 1.625, 11.31], [9.429, 3.275, 10.232], [4.683, 7.5, 6.64], [5.706, 1.906, 6.033], [0.191, 9.733, 6.647], [2.17, 0.05, 5.288], [8.631, 1.666, 6.241], [6.315, 6.798, 10.66], [4.916, 7.516, 10.323], [9.533, 9.768, 7.79], [10.342, 5.641, 13.402], [4.379, 6.017, 6.027], [10.174, 1.982, 9.646], [1.183, 1.844, 6.866], [8.558, 9.318, 12.672], [10.176, 3.673, 11.628], [0.494, 0.688, 10.185], [5.341, 3.475, 5.768], [4.568, 0.623, 10.08], [7.001, 4.178, 11.533], [3.704, 10.429, 7.543], [3.813, 7.754, 7.996], [2.585, 1.942, 12.748], [0.335, 8.32, 11.938], [9.352, 4.511, 7.433], [2.787, 3.875, 6.13], [1.186, 6.272, 13.999], [4.206, 8.718, 5.65], [9.437, 4.462, 12.859], [10.434, 10.015, 9.149], [8.158, 5.154, 12.137], [8.845, 3.543, 14.056], [4.182, 0.189, 14.611], [7.197, 1.58, 5.49], [6.867, 7.422, 12.052], [3.354, 4.099, 9.321], [6.017, 5.202, 10.762], [8.646, 0.603, 7.483], [3.761, 3.094, 10.528], [1.56, 3.396, 7.077], [2.054, 3.38, 8.622], [3.536, 7.195, 9.548], [10.369, 0.382, 11.636], [1.944, 8.062, 11.908], [10.125, 9.619, 12.611], [2.377, 7.985, 10.33], [7.62, 7.162, 7.789], [9.89, 1.242, 5.247], [4.726, 0.668, 8.573], [5.392, 0.498, 13.585], [2.104, 0.962, 10.393], [8.622, 8.436, 7.786], [7.243, 8.56, 13.134], [7.269, 6.975, 9.356], [4.833, 1.265, 12.286], [6.254, 3.514, 12.79], [9.582, 4.357, 9.03], [0.354, 4.46, 6.798], [2.68, 9.305, 12.602], [4.675, 0.869, 5.313], [4.265, 4.461, 6.482], [6.04, 9.591, 13.166], [3.661, 10.243, 5.918], [3.076, 5.64, 9.726], [8.454, 5.859, 7.205], [2.172, 6.663, 12.755], [5.608, 1.663, 7.65], [7.812, 3.127, 10.561], [6.298, 7.531, 6.902], [10.199, 3.449, 17.015], [6.458, 1.561, 22.75], [8.895, 9.29, 16.5], [5.019, 1.56, 21.225], [5.916, 1.284, 16.825], [10.275, 5.055, 21.22], [6.132, 10.309, 20.938], [8.902, 5.054, 22.689], [3.606, 6.815, 20.745], [10.27, 1.559, 21.222], [0.839, 7.6, 14.81], [5.017, 8.561, 21.23], [3.604, 10.313, 20.742], [7.605, 10.308, 22.322], [8.864, 3.3, 20.737], [0.961, 4.908, 17.054], [7.608, 6.807, 22.323], [7.608, 3.304, 22.32], [4.219, 5.202, 14.234], [4.42, 5.759, 16.763], [3.646, 8.565, 22.702], [3.24, 3.354, 18.736], [1.747, 1.753, 15.213], [8.858, 6.81, 20.738], [2.051, 1.048, 17.053], [9.146, 10.396, 18.53], [1.206, 8.56, 22.75], [10.004, 4.995, 19.074], [2.355, 6.81, 22.327], [5.929, 4.392, 17.461], [6.141, 3.308, 20.929], [7.418, 3.043, 16.798], [4.095, 0.525, 17.246], [2.163, 0.231, 13.924], [0.891, 3.307, 20.929], [6.463, 5.056, 22.75], [8.874, 3.304, 18.433], [4.8, 5.075, 19.113], [5.103, 3.048, 15.768], [2.357, 3.307, 22.324], [4.926, 7.491, 15.086], [2.294, 7.663, 17.396], [0.884, 6.809, 20.936], [9.732, 8.475, 19.052], [0.882, 10.31, 20.936], [8.872, 6.651, 18.561], [2.353, 10.311, 22.326], [8.898, 8.559, 22.693], [7.586, 8.046, 14.708], [3.574, 6.72, 18.648], [3.648, 1.56, 22.699], [3.613, 3.306, 20.741], [6.944, 3.32, 14.61], [6.133, 6.81, 20.939], [1.211, 5.057, 22.75], [10.269, 8.56, 21.222], [5.024, 5.057, 21.226], [4.687, 8.3, 18.689], [6.516, 1.302, 14.569], [7.445, 0.794, 18.075], [8.854, 10.31, 20.736], [7.545, 5.009, 18.481], [5.177, 2.665, 18.312], [6.458, 8.559, 22.753], [2.221, 1.747, 18.918], [2.153, 5.113, 18.686], [1.205, 1.563, 22.751], [6.39, 5.322, 15.453], [0.65, 8.517, 16.516], [9.854, 1.656, 19.134], [3.651, 5.058, 22.695], [8.898, 1.554, 22.695], [6.368, 9.586, 16.315], [0.245, 10.078, 14.019], [2.546, 3.365, 16.843], [7.429, 7.456, 17.199], [7.549, 8.598, 16.173], [10.248, 6.624, 17.075], [4.148, 8.998, 16.512], [1.684, 5.12, 15.086], [4.957, 6.001, 15.262], [2.218, 9.736, 15.867], [0.426, 10.394, 17.49], [3.105, 3.363, 14.71]]}, "structure_after_r2SCAN": {"cell_angstrom": [10.5, 10.5, 28.0], "elements": "Si O O Si Si Si Si O O Si Si O Si O O O O O O Si O O Si O O O O Si O Si O Si O O O O O O Si O O O Si O Si O Si Si O Si O Si Si O O Si O O O O O O O Si O Si O O O O O O O O O Hf Hf Hf O O O Hf O Hf O Hf O Hf Hf Hf O O O Hf O O Hf Hf O O Hf Hf O O O Hf O O Hf O O Hf O O O O O Hf Hf O O Hf O O Hf O O Hf Hf O O O O O O O O O O O Hf O O O O O O O P O Yb O P O O Yb", "tags": "000110000011010101110110011001011111011101001111100011011110010010101010121212222212222122112112112121211122111211212122112212222111211211211122111111111111", "positions_angstrom": [[0.76, 0.581, 5.941], [4.452, 4.374, 8.107], [8.65, 3.185, 6.83], [3.376, 1.632, 11.247], [9.369, 3.24, 10.185], [4.683, 7.5, 6.64], [5.706, 1.906, 6.033], [0.191, 9.733, 6.647], [2.17, 0.05, 5.288], [8.631, 1.666, 6.241], [6.209, 6.76, 10.592], [4.813, 7.508, 10.326], [9.533, 9.768, 7.79], [10.114, 5.742, 13.218], [4.379, 6.017, 6.027], [10.133, 1.955, 9.616], [1.183, 1.844, 6.866], [8.399, 9.357, 12.461], [10.056, 3.613, 11.616], [0.481, 0.683, 10.153], [5.341, 3.475, 5.768], [4.557, 0.616, 10.074], [6.882, 4.119, 11.34], [3.704, 10.429, 7.543], [3.813, 7.754, 7.996], [2.447, 1.904, 12.644], [0.16, 8.276, 11.799], [9.352, 4.511, 7.433], [2.787, 3.875, 6.13], [1.028, 6.23, 13.801], [4.206, 8.718, 5.65], [9.263, 4.494, 12.745], [10.413, 9.995, 9.153], [8.034, 5.123, 11.898], [8.638, 3.64, 13.964], [4.011, 0.097, 14.464], [7.197, 1.58, 5.49], [6.764, 7.356, 11.986], [3.343, 4.114, 9.312], [5.892, 5.16, 10.592], [8.646, 0.603, 7.483], [3.732, 3.103, 10.512], [1.56, 3.396, 7.077], [2.054, 3.38, 8.622], [3.457, 7.2, 9.511], [10.423, 0.372, 11.639], [1.771, 8.023, 11.752], [9.985, 9.572, 12.515], [2.238, 7.989, 10.189], [7.62, 7.162, 7.789], [9.89, 1.242, 5.247], [4.726, 0.668, 8.573], [5.244, 0.459, 13.485], [2.087, 0.964, 10.288], [8.622, 8.436, 7.786], [7.109, 8.569, 12.972], [7.203, 6.985, 9.332], [4.713, 1.315, 12.249], [6.143, 3.473, 12.601], [9.582, 4.357, 9.03], [0.354, 4.46, 6.798], [2.496, 9.266, 12.459], [4.675, 0.869, 5.313], [4.265, 4.461, 6.482], [5.899, 9.589, 12.977], [3.661, 10.243, 5.918], [3.01, 5.647, 9.684], [8.454, 5.859, 7.205], [2.003, 6.594, 12.538], [5.608, 1.663, 7.65], [7.733, 3.066, 10.404], [6.298, 7.531, 6.902], [9.939, 3.377, 16.774], [6.189, 1.503, 22.477], [8.674, 9.29, 16.318], [4.751, 1.502, 20.951], [5.691, 1.286, 16.63], [10.006, 4.998, 20.947], [5.863, 10.251, 20.664], [8.634, 4.996, 22.415], [3.337, 6.758, 20.472], [10.001, 1.502, 20.948], [0.812, 7.552, 14.65], [4.748, 8.503, 20.957], [3.335, 10.255, 20.469], [7.336, 10.25, 22.049], [8.595, 3.242, 20.464], [0.69, 4.834, 16.83], [7.339, 6.75, 22.049], [7.339, 3.247, 22.047], [3.982, 5.196, 14.016], [4.186, 5.757, 16.527], [3.378, 8.507, 22.429], [3.015, 3.343, 18.472], [1.539, 1.694, 15.023], [8.589, 6.752, 20.464], [1.83, 1.01, 16.869], [8.93, 10.361, 18.288], [0.937, 8.502, 22.476], [9.766, 4.93, 18.802], [2.086, 6.752, 22.054], [5.698, 4.402, 17.23], [5.872, 3.25, 20.656], [7.165, 3.048, 16.566], [3.892, 0.503, 17.058], [1.981, 0.165, 13.794], [0.622, 3.25, 20.656], [6.194, 4.998, 22.477], [8.61, 3.221, 18.176], [4.541, 5.036, 18.858], [4.87, 3.022, 15.533], [2.088, 3.25, 22.05], [4.73, 7.479, 14.867], [2.073, 7.694, 17.222], [0.615, 6.752, 20.663], [9.503, 8.424, 18.792], [0.613, 10.253, 20.663], [8.662, 6.594, 18.304], [2.084, 10.253, 22.053], [8.63, 8.502, 22.419], [7.428, 8.06, 14.532], [3.312, 6.685, 18.41], [3.379, 1.502, 22.425], [3.344, 3.248, 20.468], [6.744, 3.303, 14.442], [5.864, 6.753, 20.666], [0.942, 4.999, 22.476], [10.0, 8.503, 20.949], [4.755, 4.999, 20.952], [4.474, 8.232, 18.484], [6.353, 1.267, 14.456], [7.271, 0.855, 17.838], [8.585, 10.253, 20.462], [7.321, 4.981, 18.224], [4.953, 2.669, 18.064], [6.19, 8.501, 22.479], [2.006, 1.735, 18.697], [1.908, 5.087, 18.42], [0.937, 1.505, 22.478], [6.154, 5.298, 15.224], [0.447, 8.502, 16.301], [9.636, 1.614, 18.884], [3.383, 5.001, 22.421], [8.629, 1.497, 22.422], [6.155, 9.55, 16.149], [0.061, 9.935, 13.974], [2.285, 3.325, 16.617], [7.226, 7.419, 16.977], [7.341, 8.586, 15.994], [10.046, 6.587, 16.822], [3.952, 8.972, 16.35], [1.438, 5.024, 14.855], [4.731, 5.991, 15.032], [2.035, 9.722, 15.702], [0.218, 10.356, 17.285], [2.89, 3.318, 14.5]]}, "run_times": ["melt and quench of 2 cells with the learned potential PET-MAD, 64 runs (156 atoms): 1,892 to 5,159 s each on 4 vCPUs (AMD EPYC, Intel Xeon).", "r²SCAN relaxation in VASP, 128 runs (156 atoms): 728 to 9,802 s each on 16 vCPUs (AMD EPYC, Intel Xeon).", "HSE06 single point in VASP, 4 runs (156 atoms): 1,035 to 1,265 s each on 16 vCPUs (AMD EPYC, Intel Xeon)."]}